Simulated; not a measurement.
{"formula": "LaScSe2", "space_group": "R-3m", "property": "optical response and colour of a metal", "method": {"name": "r²SCAN", "program": "dft", "known_error": "In our tests on 21 metals, its reflectance near 633 nm missed the measured one by 4 percentage points in the median, but by 19 to 28 in copper, TiN and AuAl₂, and in an earlier test by 38 in VN."}, "notes": ["The spectrum is that of independent particles, without local fields or spin–orbit coupling. The free electrons' damping isn't calculated, but taken as 0.1 eV. The transitions between bands are smeared by 0.1 eV, and their lifetimes, which would smooth peaks and dips, are left out.", "A reflectance is a flat surface's at normal incidence, and the colour is that of its mirror reflection in daylight. They and ε are means over polarisations. The film is free-standing and has that mean ε, and the sunlight is AM1.5G. The sphere is far smaller than the wavelength, and a value for a range is a mean over photon energy. The dip is the lowest clear local minimum from 390 to 750 nm, and its place is only rough.", "r²SCAN misplaces the f levels of La, so the transitions from or to them are unreliable.", "The lowest plasmon is taken as the first energy at which ε₁ rises through zero with an ε₂ under 2, or under 5 if that zero is sharp. The strongest peak of energy loss can lie far higher. Over 8 eV ε₁ often grazes zero, so the plasmon can be many eV wide, and another zero could have counted. Its energy hasn't been tested against measurement."], "structure": {"cell": {"a": 4.023, "c": 20.672}, "sites": [["La", "3a", 0, 0, 0], ["Sc", "3b", 0, 0, 0.5], ["Se", "6c", 0, 0, 0.2383]], "relaxed_in": "r²SCAN", "starting_structure": "a calculated one from the Alexandria database"}, "values": {"unscreened_plasma_energy_of_free_electrons_eV": 4.94, "least_unscreened_plasma_energy_over_polarisations_eV": 4.75, "polarisation_of_plasmon_and_onset": "along c", "lowest_plasmon_eV": 11.61, "interband_onset_eV": null, "reflectance_percent": {"450 nm": 10, "550 nm": 25, "633 nm": 47, "650 nm": 52}, "permittivity_at_633_nm": {"ε1": -2.1, "ε2": 2.8}, "dip_in_reflectance": {"wavelength_nm": 430, "reflectance_percent": 10}, "interband_ε2": {"0.5 eV": 45, "0.75 eV": 8.7, "1 eV": 4.0, "1.25 eV": 2.9, "1.5 eV": 2.6, "2 eV": 2.5, "3 eV": 1.5, "5 eV": 8.2}, "plasmonic_quality_−ε1/ε2_at_633_nm": 0.75, "colour_CIELAB": {"L*": 60, "a*": 15, "b*": 33, "C*": 36}, "sunlight_absorbed_by_an_opaque_piece_percent": 42, "daylight_through_a_10_nm_film_percent": 75, "width_of_hyperbolic_range_eV": 0.0, "absorption_of_a_small_sphere_in_water_um2_per_um3": {"400 to 700 nm": 33, "700 to 1350 nm": 15}, "mean_interband_ε2_from_800_to_2500_nm": 8.3}, "ground_state": {"method": "r²SCAN", "program": "dft", "energy_above_hull_meV_per_atom": 42, "magnetic_order": "none"}, "notes_on_the_results": {"notes": ["The free electrons' plasma energy is 4.94 eV (4.8 across c and 5.3 along c). The plasmon is given for light polarised along c, where the crystal conducts best. That polarisation's ε₁ first rises through zero at 2.26 eV, but with an ε₂ of 2.0 that is too damped to count as a plasmon. With such a loss a zero counts only if its width is under a fifth of its energy, and this one's width is 0.77 eV. The lowest zero that is sharp, or has little loss, is the plasmon at 11.61 eV.", "Up to 8 eV, the mean ε₂ of the transitions between bands has a local peak of 8.7 at 5.2 eV. For light polarised along c, the ε₂ of the transitions between bands is already over 1 at 0.3 eV, the lowest energy that is looked at, so no onset is given. But it falls under 1 higher up. Counting only energies below 5 eV, it stays there longest from 3.24 eV, and that stretch ends at 3.58 eV. A clear window, in which it stays under 1 just above the plasmon, is looked for only where the plasmon lies under 5 eV.", "Between 0.5 and 5 eV, a small sphere of it in water absorbs with its most prominent peak at 1.82 eV, where its cross-section for each volume is 74 μm² per μm³ and ε is −3.3 + 1.8i for the polarisation that absorbs most. The sphere's plasmon needs ε₁ near −3.5 and a small ε₂.", "From 6.46 eV to 6.90 eV, ε₁ is negative for one polarisation and positive for another, and that is the widest of several such stretches. But to count as hyperbolic it has to be larger in size than ε₂ in both, and no such range is 0.05 eV wide. Within that stretch it comes nearest at 6.84 eV, where ε is −0.11 + 5.9i across c and 1.6 + 8.9i along c."]}, "run_times": {"this_property": ["r²SCAN single point with independent-particle optics (4 atoms, 784 k-points, 73 bands, k·p interpolation between the k-points): 38 s on 4 vCPUs (AMD EPYC)."]}}